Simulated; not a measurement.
{"formula": "Cs3KTh2S6", "space_group": "C2/m", "property": "band gap", "method": {"name": "HSE06, without phonons or spin–orbit coupling, but for the values that name the coupling", "program": "dft", "known_error": "In our tests on 150 semiconductors to which it gave 1 to 4 eV, HSE06 missed the measured gap by 0.3 eV on average, and was up to about 1 eV too narrow in ionic ones."}, "notes": ["The change that spin–orbit coupling makes to the gap is from HSE06 made self-consistent with it.", "Coordinates of k are in the reciprocal axes of the conventional cell."], "structure": {"cell": {"a": 20.28, "b": 4.277, "c": 9.487, "beta": 108.57}, "sites": [["Cs", "2a", 0, 0, 0], ["Cs", "4i", 0.348, 0, 0.6728], ["K", "2c", 0, 0, 0.5], ["Th", "4i", 0.3334, 0, 0.1724], ["S", "4i", 0.1731, 0, 0.64], ["S", "4i", 0.1821, 0, 0.041], ["S", "4i", 0.4695, 0, 0.2465]], "relaxed_in": "r²SCAN+rVV10", "starting_structure": "a calculated one from the Alexandria database"}, "values": {"band_gap_eV": 2.91, "gap_type": "direct", "valence_top_at": "zone-boundary point k = (1, 0, 0)", "conduction_bottom_at": "zone-boundary point k = (1, 0, 0)", "least_direct_gap_eV": 2.91, "band_gap_with_spin_orbit_eV": 2.87, "least_direct_gap_with_spin_orbit_eV": 2.87}, "ground_state": {"method": "r²SCAN+rVV10", "program": "dft", "energy_above_hull_meV_per_atom": 14, "band_gap_eV": 2.33, "band_gap_with_spin_orbit_eV": 2.3, "magnetic_order": "none"}, "run_times": {"this_property": ["HSE06 single point with band energies, 2 runs (12 atoms): 20 s (15 k-points, bands at 1 k-point) and 45 s (36 k-points, bands at 4 k-points) on 16 vCPUs (Intel Xeon).", "HSE06+SOC single point with band energies (12 atoms, 15 k-points, bands at 1 k-point): 57 s on 16 vCPUs (Intel Xeon).", "Together these used 33 vCPU-minutes."]}}